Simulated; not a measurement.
{"formula": "SrAg2InAl", "space_group": "Imm2", "property": "orbital make-up of the electronic states", "method": {"name": "r²SCAN, with Löwdin's projections of the states", "program": "our DFT code", "known_error": "In our tests on 61 crystals, our DFT code and VASP agreed within 0.05 eV on a centre and 1 point on a share nine times in ten, but another choice of orbitals often changes a share by 10 to 60% of itself, and typically moves a centre by 0.1 eV, or by 0.3 for an early metal's d and 0.7 for a metal's p."}, "notes": ["Our DFT code projects the states on free atoms' orbitals, made orthogonal by Löwdin's method, and our own script averages over energy, so counts and shares are approximate.", "A shell's centre is the mean energy of the middle 80% of its filled states, over all its element's atoms, and its marks are the means around their 10% and 90% points. Its count includes its share of the bonds, so a formally empty shell has one too.", "Energies are from the Fermi level, and states are counted down to −12 eV, or −17 for In 5s, In 5p and Al 3p. A shell may have gaps between its marks, so its centre is a mean and needn't be a level. Weight in a distant band can pull a mark far out, and the centre too.", "Densities of states are of both spins, and are converged to about 5%, except beside narrow peaks and in dips. Those at the Fermi level are averaged over about 0.1 eV, so beside a steep edge they take in its tail.", "The rest of the states lies in shells that aren't named, such as most elements' outer s, or in no orbital, as between the atoms. Most metals' empty p shells aren't projected on, so their neighbours' counts and shares take in part of that weight.", "The empty d shell of Sr is projected on for the shares, and not for the counts.", "The d shell of Sr is wide enough to take in part of the neighbours' states, so its weight at the Fermi level can be too high.", "These states are calculated without spin–orbit coupling, which would split In 5p."], "structure": {"cell": {"a": 4.6, "b": 4.634, "c": 11.227}, "sites": [["Sr", "2a", 0, 0, 0], ["Ag", "2a", 0, 0, 0.3937], ["Ag", "2b", 0, 0.5, 0.7358], ["In", "2b", 0, 0.5, 0.2543], ["Al", "2a", 0, 0, 0.6211]], "relaxed_in": "r²SCAN", "starting_structure": "a calculated one from the Alexandria database"}, "values": {"filled_shells": {"Ag 4d": {"electrons_per_atom": 9.8, "centre_eV": -5.14, "lower_mark_eV": -5.8, "upper_mark_eV": -4.2}, "In 5s": {"electrons_per_atom": 1.3, "centre_eV": -5.75, "lower_mark_eV": -8.0, "upper_mark_eV": -1.8}, "In 5p": {"electrons_per_atom": 2.7, "centre_eV": -2.49, "lower_mark_eV": -5.9, "upper_mark_eV": -0.5}, "Al 3p": {"electrons_per_atom": 2.6, "centre_eV": -2.48, "lower_mark_eV": -6.1, "upper_mark_eV": -0.4}}, "states_at_the_fermi_level_per_eV_per_atom": 0.38, "mean_states_per_eV_per_atom_in_ranges_from_the_fermi_level": {"−1.5 to 0 eV": 0.43, "−0.3 to 0 eV": 0.35, "0 to 0.3 eV": 0.47, "0 to 1.5 eV": 0.39}, "shares_at_the_fermi_level_percent": {"Al 3p": 28, "Sr 4d": 25, "In 5p": 21, "Ag 4d": 5, "In 5s": 3, "the rest": 17}, "states_at_the_fermi_level_per_eV_per_atom_of_its_element": {"Sr 4d": 0.49, "Ag 4d": 0.051, "In 5s": 0.05, "In 5p": 0.4, "Al 3p": 0.54}}, "ground_state": {"method": "r²SCAN", "program": "our DFT code", "energy_above_hull_meV_per_atom": 72, "magnetic_order": "none"}, "notes_on_the_results": {"notes": ["Within 1.5 eV of the Fermi level the density of states, per eV and atom and averaged over about 0.1 eV, is highest (0.52) at −1.35 eV. Within 1.5 eV of the Fermi level it is lowest (0.32) at +1.30 eV."]}, "run_times": {"this_property": ["Our DFT code, r²SCAN single point with density of states, 2 runs (5 atoms, 8×8×8 k-mesh, 16×16×16 k-mesh for the density of states): 27 to 33 s each on 16 vCPUs (AMD EPYC).", "Of these, the runs added for the analysis of the shells (methods run: r²SCAN) used 8.8 vCPU-minutes.", "Of these, the runs added for the analysis of the Fermi level (methods run: r²SCAN) used 7.2 vCPU-minutes.", "A calculation may also rest on runs that weren't added for it."]}}